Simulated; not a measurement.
{"formula": "C20H18CoN6O10", "space_group": "P-1", "property": "electric field gradients and quadrupole couplings", "method": {"name": "r²SCAN+rVV10", "program": "dft", "known_error": "In our tests on 74 crystals, none a known magnet or with a U, 83 quadrupole couplings lay typically 10% from the measured ones, but small ones can be far off, and in four salts with nearly degenerate d orbitals Fe's Mössbauer splittings were mostly 1.6 to 3 times too large."}, "notes": ["The gradients are for atoms at rest. Vzz is the tensor's principal value of largest size. A coupling is the size of eQVzz/h, for the isotope's tabulated quadrupole moment Q (Stone, IAEA, INDC(NDS)-0833, 2021). A site's number counts its element's sites in the structure's order.", "The gradients are those of the magnetic state, whose order, uneven filling of the orbitals or slight distortion can give a site a gradient or an asymmetry that the structure's symmetry forbids. Where it makes a site's atoms differ, the largest is given. An NQR line leaves out the hyperfine field of that order, which would split it.", "Our tests had no ²H, and no ¹⁴N in a molecule. Where water or a CH₃, NH₃ or NH₄ group turns, a measured coupling is an average, and can be far smaller.", "The remaining notes are on the crystal's structure and ground state.", "Without a U, the gap in r²SCAN+rVV10 of a compound with moments on an open d shell can be several times too narrow.", "r²SCAN+rVV10 can choose the wrong magnetic order, or give one to a crystal that really has none."], "caution": "Some of these results are doubtful; see the notes after them.", "structure": {"cell": {"a": 4.886, "b": 6.464, "c": 17.189, "alpha": 86.38, "beta": 86.69, "gamma": 70.77}, "sites": [["Co", "1a", 0, 0, 0], ["C", "2i", 0.0766, 0.7336, 0.1421], ["C", "2i", 0.0787, 0.0308, 0.5303], ["C", "2i", 0.1011, 0.3523, 0.905], ["C", "2i", 0.125, 0.9148, 0.6023], ["C", "2i", 0.1514, 0.514, 0.2775], ["C", "2i", 0.1774, 0.6786, 0.217], ["C", "2i", 0.1902, 0.2047, 0.5183], ["C", "2i", 0.2785, 0.9735, 0.6571], ["C", "2i", 0.3126, 0.9494, 0.1657], ["C", "2i", 0.3406, 0.2519, 0.5768], ["O", "2i", -0.004, 0.6141, 0.7407], ["O", "2i", 0.1607, 0.2625, 0.9722], ["O", "2i", 0.1866, 0.5058, 0.8762], ["O", "2i", 0.2613, 0.4962, 0.3404], ["O", "2i", 0.3701, 0.7833, 0.9484], ["N", "2i", 0.1638, 0.9031, 0.1111], ["N", "2i", 0.3253, 0.8181, 0.2301], ["N", "2i", 0.3863, 0.1382, 0.6453], ["H", "2i", 0.0446, 0.7798, 0.6171], ["H", "2i", 0.0769, 0.5739, 0.7952], ["H", "2i", 0.1682, 0.3016, 0.4638], ["H", "2i", 0.3166, 0.8835, 0.7132], ["H", "2i", 0.3312, 0.6574, 0.9278], ["H", "2i", 0.4156, 0.074, 0.1586], ["H", "2i", 0.433, 0.8227, 0.2828], ["H", "2i", 0.4315, 0.3845, 0.5695], ["H", "2i", 0.4535, 0.2641, 0.0212]], "relaxed_in": "r²SCAN+rVV10", "starting_structure": "a measured one from the Crystallography Open Database"}, "values": {"sites": {"Co": {"Vzz_1e21_V_per_m2": -27.4, "asymmetry": 0.08, "Vzz_axis": "towards a neighbouring N", "isotope": "59Co", "quadrupole_coupling_size_MHz": 279, "highest_NQR_line_MHz": 59.7}, "C1": {"Vzz_1e21_V_per_m2": -1.32, "asymmetry": 0.18}, "C2": {"Vzz_1e21_V_per_m2": 3.34, "asymmetry": 0.36}, "C3": {"Vzz_1e21_V_per_m2": 3.5, "asymmetry": 0.3}, "C4": {"Vzz_1e21_V_per_m2": 3.12, "asymmetry": 0.1}, "C5": {"Vzz_1e21_V_per_m2": 3.0, "asymmetry": 0.83}, "C6": {"Vzz_1e21_V_per_m2": -1.72, "asymmetry": 0.35}, "C7": {"Vzz_1e21_V_per_m2": 2.96, "asymmetry": 0.11}, "C8": {"Vzz_1e21_V_per_m2": 2.98, "asymmetry": 0.62}, "C9": {"Vzz_1e21_V_per_m2": -2.25, "asymmetry": 0.35}, "C10": {"Vzz_1e21_V_per_m2": 3.04, "asymmetry": 0.73}, "O1": {"Vzz_1e21_V_per_m2": 12.4, "asymmetry": 0.18, "isotope": "17O", "quadrupole_coupling_size_MHz": 7.67, "highest_NQR_line_MHz": 2.29}, "O2": {"Vzz_1e21_V_per_m2": 9.98, "asymmetry": 0.99, "isotope": "17O", "quadrupole_coupling_size_MHz": 6.18, "highest_NQR_line_MHz": 1.64}, "O3": {"Vzz_1e21_V_per_m2": -10.5, "asymmetry": 0.9, "isotope": "17O", "quadrupole_coupling_size_MHz": 6.48, "highest_NQR_line_MHz": 1.74}, "O4": {"Vzz_1e21_V_per_m2": -14.6, "asymmetry": 0.09, "isotope": "17O", "quadrupole_coupling_size_MHz": 9.05, "highest_NQR_line_MHz": 2.71}, "O5": {"Vzz_1e21_V_per_m2": -12.3, "asymmetry": 0.76, "isotope": "17O", "quadrupole_coupling_size_MHz": 7.63, "highest_NQR_line_MHz": 2.1}, "N1": {"Vzz_1e21_V_per_m2": -6.07, "asymmetry": 0.24, "isotope": "14N", "quadrupole_coupling_size_MHz": 3.0, "highest_NQR_line_MHz": 2.43}, "N2": {"Vzz_1e21_V_per_m2": 3.31, "asymmetry": 0.24, "isotope": "14N", "quadrupole_coupling_size_MHz": 1.63, "highest_NQR_line_MHz": 1.32}, "N3": {"Vzz_1e21_V_per_m2": -8.17, "asymmetry": 0.24, "isotope": "14N", "quadrupole_coupling_size_MHz": 4.04, "highest_NQR_line_MHz": 3.27}, "H1": {"Vzz_1e21_V_per_m2": 2.85, "asymmetry": 0.06, "isotope": "2H", "quadrupole_coupling_size_MHz": 0.197, "highest_NQR_line_MHz": 0.151}, "H2": {"Vzz_1e21_V_per_m2": 1.95, "asymmetry": 0.25, "isotope": "2H", "quadrupole_coupling_size_MHz": 0.135, "highest_NQR_line_MHz": 0.109}, "H3": {"Vzz_1e21_V_per_m2": 2.77, "asymmetry": 0.08, "isotope": "2H", "quadrupole_coupling_size_MHz": 0.191, "highest_NQR_line_MHz": 0.147}, "H4": {"Vzz_1e21_V_per_m2": 2.85, "asymmetry": 0.07, "isotope": "2H", "quadrupole_coupling_size_MHz": 0.197, "highest_NQR_line_MHz": 0.151}, "H5": {"Vzz_1e21_V_per_m2": 3.21, "asymmetry": 0.12, "isotope": "2H", "quadrupole_coupling_size_MHz": 0.222, "highest_NQR_line_MHz": 0.173}, "H6": {"Vzz_1e21_V_per_m2": 2.83, "asymmetry": 0.09, "isotope": "2H", "quadrupole_coupling_size_MHz": 0.196, "highest_NQR_line_MHz": 0.151}, "H7": {"Vzz_1e21_V_per_m2": 1.45, "asymmetry": 0.25, "isotope": "2H", "quadrupole_coupling_size_MHz": 0.1, "highest_NQR_line_MHz": 0.081}, "H8": {"Vzz_1e21_V_per_m2": 2.78, "asymmetry": 0.06, "isotope": "2H", "quadrupole_coupling_size_MHz": 0.192, "highest_NQR_line_MHz": 0.147}, "H9": {"Vzz_1e21_V_per_m2": 3.23, "asymmetry": 0.11, "isotope": "2H", "quadrupole_coupling_size_MHz": 0.223, "highest_NQR_line_MHz": 0.174}}}, "ground_state": {"method": "r²SCAN+rVV10", "program": "dft", "energy_above_hull_meV_per_atom": 166, "magnetic_order": "ferromagnetic", "kind_of_order_is_decided_in_this_method": false}, "notes_on_the_results": {"notes": ["By Löwdin's projections, Co's d orbitals hold 7.26 electrons, and dxy + dx²−y² − (dxz + dyz)/2 − dz² is −0.91, with z along the axis of Vzz. These counts move charge from anions to cations, so they compare only between sites with like neighbours, and to about 0.03 electron. A positive imbalance makes Vzz more positive, but uneven p orbitals, which aren't counted, often outweigh it.", "Where the asymmetry is near 1, Vzz's sign and axis say little.", "The remaining notes are on the crystal's structure and ground state.", "The magnetic order is undecided, since the lowest states are too close to rank with confidence."]}, "run_times": {"this_property": ["r²SCAN+rVV10 single point with electric field gradients (55 atoms, 84 k-points, spin-polarised): 2.6 min on 16 vCPUs (Intel Xeon).", "r²SCAN+rVV10 single point (55 atoms, 84 k-points, spin-polarised): 3.1 min on 16 vCPUs (AMD EPYC).", "Together these used 92 vCPU-minutes."]}}